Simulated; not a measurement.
{"formula": "Sr2TaN3", "space_group": "Cmc2_1", "property": "Seebeck coefficient against doping and temperature", "of": {"carriers": "holes"}, "method": {"name": "Boltzmann equation at a constant relaxation time, on r²SCAN's bands with spin–orbit coupling", "program": "The DFT code and BoltzTraP2 26.3.1", "known_error": "In our only tests with gaps over 1 eV in r²SCAN, on three oxides and TiCoSb, whose gaps reach 2.2 eV, it fell short of all 14 measured coefficients, typically by a third."}, "notes": ["BoltzTraP2 interpolated the bands from 118 k-points that symmetry leaves distinct, and misses further points near the edges by about 1 meV.", "Each mass is that of one parabolic band with as many holes and the same conductivity or Seebeck coefficient.", "The values without an axis are for grains of all orientations side by side.", "While one sign of carrier conducts, the coefficient depends on how the relaxation time changes with energy, and not on its length. The second set of values has scattering in proportion to the density of states, which in doped crystals missed measurements by more, nearly always falling short, and sometimes had the wrong sign.", "Doping only moves the Fermi level in the static crystal's bands, which is crude at 10²¹ per cm³. Phonon drag and polarons are left out, and whether the crystal can be so doped or so heated isn't calculated.", "The remaining notes are on the crystal's structure and ground state.", "The gap in r²SCAN is typically 20 to 30% too narrow, by our tests."], "caution": "Some of these results are doubtful; see the notes after them.", "structure": {"cell": {"a": 11.783, "b": 6.869, "c": 5.579}, "sites": [["Sr", "8b", 0.1612, 0.1703, 0], ["Ta", "4a", 0, 0.345, 0.4732], ["N", "4a", 0, 0.3933, 0.1271], ["N", "8b", 0.1366, 0.198, 0.5318]], "relaxed_in": "r²SCAN", "starting_structure": "a guess, made by putting other elements into another crystal's structure, and relaxing or resizing it with learned potentials"}, "values": {"net_doping_per_cm3": [1e+18, 1e+19, 1e+20, 1e+21], "seebeck_coefficient_microvolt_per_K": {"300 K": [689, 491, 296, 127], "600 K": [782, 584, 387, 197], "900 K": [827, 629, 431, 236]}, "seebeck_coefficient_with_scattering_by_density_of_states_microvolt_per_K": {"300 K": [624, 426, 232, 58], "600 K": [716, 518, 321, 136], "900 K": [792, 593, 396, 210]}, "seebeck_coefficient_by_axis_microvolt_per_K": {"a": {"300 K": [678, 480, 283, 94], "600 K": [743, 545, 347, 151], "900 K": [782, 584, 386, 188]}, "b": {"300 K": [682, 484, 290, 130], "600 K": [791, 592, 395, 209], "900 K": [836, 638, 440, 244]}, "c": {"300 K": [700, 503, 309, 150], "600 K": [802, 603, 406, 215], "900 K": [844, 646, 447, 251]}}, "conductivity_over_relaxation_time_1e18_per_ohm_m_s": {"300 K": [0.0066, 0.066, 0.66, 6.0], "600 K": [0.0049, 0.049, 0.49, 4.5], "900 K": [0.0037, 0.037, 0.37, 3.4]}, "conductivity_over_relaxation_time_by_axis_1e18_per_ohm_m_s": {"a": {"300 K": [0.0073, 0.073, 0.72, 6.1], "600 K": [0.0044, 0.044, 0.43, 3.5], "900 K": [0.0027, 0.027, 0.27, 2.3]}, "b": {"300 K": [0.0037, 0.037, 0.36, 3.1], "600 K": [0.0028, 0.028, 0.28, 2.5], "900 K": [0.0022, 0.022, 0.22, 2.1]}, "c": {"300 K": [0.0089, 0.089, 0.88, 8.6], "600 K": [0.0077, 0.077, 0.76, 7.3], "900 K": [0.0063, 0.063, 0.62, 6.0]}}, "fermi_level_below_the_valence_band_top_eV": {"300 K": [-0.14, -0.08, -0.02, 0.07], "600 K": [-0.35, -0.23, -0.11, 0.02], "900 K": [-0.58, -0.41, -0.23, -0.04]}, "conductivity_mass_in_electron_masses": {"300 K": [4.3, 4.3, 4.3, 4.7], "600 K": [5.7, 5.7, 5.8, 6.3], "900 K": [7.6, 7.6, 7.6, 8.2]}, "seebeck_mass_in_electron_masses": {"300 K": [4.5, 4.5, 4.6, 4.9], "600 K": [4.7, 4.7, 4.7, 4.7], "900 K": [4.4, 4.4, 4.4, 4.3]}, "highest_power_factor_over_relaxation_time_1e10_W_per_m_K2_s": {"300 K": 9.7, "600 K": 17, "900 K": 19}, "doping_at_that_power_factor_per_cm3": {"300 K": 9e+20, "600 K": 1e+21, "900 K": 1e+21}, "seebeck_coefficient_at_that_power_factor_microvolt_per_K": {"300 K": 132, "600 K": 197, "900 K": 236}, "gap_of_these_bands_eV": 2.66}, "ground_state": {"method": "r²SCAN", "program": "dft", "energy_above_hull_meV_per_atom": 0, "magnetic_order": "none"}, "notes_on_the_results": {"notes": ["The bands have a gap of 2.66 eV, against a gap of 2.66 eV without spin–orbit coupling.", "Within 0.3 eV of their top, the valence bands have maxima at the zone-boundary point k = (1, 0, 0) (one valley), at a point near k = (0.02, 0.45, 0) (2 valleys, in one spin–orbit branch, 0.11 eV lower), at a point near k = (0.43, 0.3, 0) (4 valleys, in one spin–orbit branch, 0.24 eV lower) and at the zone-boundary point k = (0.5, 0.5, 0) (2 valleys, in one spin–orbit branch, 0.25 eV lower). Here k is in the reciprocal axes of the conventional cell. Valleys with a barrier of under 15 meV between them count as one. Where the coupling parts the spins, a valley that is named for a point may lie beside it.", "The highest power factor is sought among the dopings of 10¹⁷ to 10²¹ per cm³ that give the coefficient the carriers' own sign, and leave the Fermi level within 0.5 eV of the gap. At 600 and 900 K it is still rising at one of those limits."]}, "run_times": {"this_property": ["r²SCAN+SOC single point with band energies, 3 runs (12 atoms, 48 k-points): from 13 s (bands at 25 k-points) to 20 s (bands at 89 k-points) on 16 vCPUs (AMD EPYC), summing to 48 s.", "BoltzTraP2, band interpolation and Boltzmann transport (12 atoms, 24 bands, 118 irreducible k-points): 7 s on 4 vCPUs (Intel Xeon).", "BoltzTraP2, band interpolation and search for valleys (12 atoms, 24 bands, 118 irreducible k-points): 2 s on 4 vCPUs (Intel Xeon).", "Together these used 13 vCPU-minutes."]}}